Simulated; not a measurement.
{"formula": "SrFeP2O7", "space_group": "P2_1/c", "property": "surface energy and band edges", "of": {"face": "(1 0 0)", "termination": "SrO, with PO at 1.32 Å beneath it as cut"}, "method": {"name": "r²SCAN+U (U = 2.5 eV on Fe) on a slab, with HSE06 for the band edges that are marked so", "program": "dft", "known_error": "Magnets with a gap are untested, and on ten faces of other crystals ionisation energies were on average 0.8 eV too low in r²SCAN and 0.4 eV off in HSE06, and up to 1.7 and 1.1 too low. No slab in those tests had a U."}, "notes": ["The slab was started in the crystal's magnetic order, and no other was tried at the face.", "The band edges are the crystal's own, and leave out the face's states in the gap.", "The moments are sizes, for each element's outermost atoms, however deep those lie. Each is within a sphere whose radius is about 0.4 of its atom's shortest bond, so a change in that bond at the face changes the value by that alone.", "The cut isn't flat, but goes round some atoms.", "The cut breaks 14.0 Sr–O (2.56 to 2.78 Å) and 3.5 Fe–O (2.13 Å) bonds per nm², for the two new faces together.", "In the slab's middle, the orbitals that have a U started from the crystal's own filling. Near its faces they went on from a thinner slab's, which had started from that too. The free atoms were slightly shaken. The outer ions' other fillings weren't searched, and one may lie lower.", "The slab is bare and stoichiometric. A learned potential (PET-OMat) chose its cut and starting positions, from which r²SCAN+U relaxed it, with its middle held. A reconstruction may have been missed.", "The remaining notes are on the crystal's structure and ground state.", "In our tests on oxides, the gap in r²SCAN with a U missed measured ones by 0.5 eV on average, and was about as often too wide as too narrow.", "r²SCAN+U can choose the wrong magnetic order, or give one to a crystal that really has none."], "caution": "Some of these results are doubtful; see the notes after them.", "values": {"surface_energy_J_per_m2": 0.71, "ionisation_energy_eV": 4.14, "electron_affinity_eV": 0.67, "ionisation_energy_hse06_eV": 4.4, "electron_affinity_hse06_eV": 0.17, "gap_at_face_eV": 3.26, "empty_surface_states_below_conduction_bottom_eV": 0.21, "tensile_surface_stress_averaged_over_directions_N_per_m": 0.3, "outer_atoms_move_out_from_slab_middle_A": {"O": -0.1, "Sr": -0.42}, "moment_within_spheres_of_topmost_atoms_μB": {"Fe": 3.28}, "their_moment_within_spheres_in_the_crystal_μB": {"Fe": 3.4}}, "structure": {"cell": {"a": 5.378, "b": 8.264, "c": 13.79, "beta": 112.6}, "sites": [["Sr", "4e", 0.0644, 0.161, 0.2782], ["Fe", "4e", 0.4262, 0.1498, 0.6055], ["P", "4e", 0.2056, 0.6995, 0.0188], ["P", "4e", 0.4129, 0.5366, 0.6644], ["O", "4e", 0.0615, 0.1687, 0.4703], ["O", "4e", 0.1985, 0.6839, 0.9078], ["O", "4e", 0.2819, 0.6197, 0.7318], ["O", "4e", 0.2857, 0.0602, 0.7943], ["O", "4e", 0.2865, 0.6144, 0.5489], ["O", "4e", 0.3266, 0.1397, 0.151], ["O", "4e", 0.4322, 0.5976, 0.0977]], "relaxed_in": "r²SCAN+U (U = 2.5 eV on Fe)", "starting_structure": "a measured one from the Crystallography Open Database", "slab": {"atoms": 220, "thickness_A": 24.8, "surface_cell": {"a": 8.26, "b": 13.79, "gamma": 90.0}}}, "ground_state": {"method": "r²SCAN+U", "program": "dft", "energy_above_hull_meV_per_atom": 0, "magnetic_order": "antiferromagnetic"}, "notes_on_the_results": {"notes": ["The lowest of the face's empty states lies only 0.88 eV under the vacuum level, and so may reach well outside the face.", "In HSE06 the crystal and the slab may have their open shells in different states, so its band edges are less sure."]}, "run_times": {"this_property": ["The learned potential PET-OMat, first guess at the structure, which DFT may not use (44 atoms): 12 s on 4 vCPUs (AMD EPYC).", "The learned potential PET-OMat, screening and relaxations of candidate slabs, 6 runs: from 10 s (at most 96 atoms) to 25 min (at most 200 atoms, 10 faces) on 16 vCPUs (AMD EPYC), summing to 50 min.", "r²SCAN+U relaxation in a fixed cell, 9 runs (spin-polarised): from 68 s (44 atoms, 6 k-points, cell with vacuum, 8 steps) to 13 min (220 atoms, 4 k-points, cell with vacuum, 7 steps) on 16 vCPUs (AMD EPYC), summing to 41 min.", "r²SCAN+U single point, 12 runs (spin-polarised): from 24 s (44 atoms, 6 k-points, cell with vacuum) to 7.4 min (220 atoms, 6 k-points, cell with vacuum) on 16 vCPUs (AMD EPYC), summing to 23 min.", "r²SCAN+U single point with band energies, 4 runs (spin-polarised): from 21 s (44 atoms, 18 k-points, bands at 1 k-point) to 23 min (220 atoms, 6 k-points, bands at 17 k-points, cell with vacuum) on 16 vCPUs (AMD EPYC), summing to 37 min.", "HSE06 single point with band energies (44 atoms, 18 k-points, bands at 2 k-points, spin-polarised): 2.1 min on 32 vCPUs (AMD EPYC).", "HSE06 single point, 2 runs (spin-polarised, cell with vacuum): 62 min (88 atoms, 3 k-points) and 2.8 h (132 atoms, 2 k-points) on 32 vCPUs.", "HSE06 single point (44 atoms, 6 k-points, spin-polarised, cell with vacuum): 57 min on 16 vCPUs (AMD EPYC).", "Together these used 178 vCPU-hours.", "These runs were for 3 cuts of its faces together."]}}